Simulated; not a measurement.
{"formula": "Ca3IrN3", "space_group": "P6_3/m", "property": "relaxed structure and formation energy", "method": {"name": "r²SCAN", "program": "dft", "known_error": "On compounds other than oxides and halides in our tests, it missed measured formation enthalpies by 0.06 eV per atom and volumes by 1.6% on average. Its competing phases and elements may have used any of our builds. Put on one zero, their energies agreed within 0.13 meV per atom in nine of ten, but about one magnetic run in fifty ended in another state."}, "notes": ["A learned potential took the relaxation's first steps, and DFT finished it. No distortion of lower symmetry was looked for, except any that an order of spins or orbitals brings, so the crystal may be unstable against one.", "The values with spin–orbit coupling rest on a further run, with no atom moved. All the others leave it out.", "The hull is built from a list of measured and predicted phases of these elements, in the same method. Most of those were relaxed by a learned potential and then loosely by DFT, which in a few left the potential's cell as it was.", "In our tests the cohesive energies of 22 transition metals missed by 0.4 eV per atom on average, and a compound carries its elements' errors in proportion.", "The states at the Fermi level are averaged over about 0.1 eV.", "The formation energy is relative to fcc Ca, fcc Ir and N₂ molecules."], "values": {"formation_energy_eV_per_atom": -0.786, "energy_above_hull_meV_per_atom": 48, "cohesive_energy_eV_per_atom": 4.75, "band_gap_eV": 0.0, "states_at_fermi_level_per_eV_per_atom": 0.48, "unenhanced_sommerfeld_coefficient_mJ_per_K2_per_mol_of_atoms": 1.12, "density_g_per_cm3": 5.15, "volume_Å3_per_atom": 16.31, "magnetic_order": "none", "formation_energy_with_spin_orbit_eV_per_atom": -0.788, "band_gap_with_spin_orbit_eV": 0.0, "states_at_fermi_level_with_spin_orbit_per_eV_per_atom": 0.48, "dimensions_of_bonding": 3, "is_polar": false, "nearest_neighbours_Å": {"Ir–N": 1.9, "Ca–N": 2.43}, "neighbours": {"Ca": "5 N (4 at 2.43 to 2.48 and 1 at 2.87 Å) [distorted CaN₅ square pyramid]", "Ir": "3 N at 1.90 Å [IrN₃ trigonal plane]", "N": "1 Ir at 1.90 Å and 5 Ca (4 at 2.43 to 2.48 and 1 at 2.87 Å)"}, "shortest_distances_of_other_pairs_Å": {"Ca–Ir": 3.06, "Ca–Ca": 3.42}, "lowest_mixture_of_other_formulas": [{"formula": "Ca2IrN2", "space_group": "I4/mmm", "share_of_atoms": 0.714, "formation_energy_eV_per_atom": -0.808, "structure_is_by_analogy": true}, {"formula": "CaN", "space_group": "C2/m", "share_of_atoms": 0.286, "formation_energy_eV_per_atom": -0.856, "structure_is_by_analogy": true}], "energy_above_that_mixture_meV_per_atom": 36}, "structure": {"cell": {"a": 7.312, "c": 4.932}, "sites": [["Ca", "6h", 0.362, 0.0991, 0.25], ["Ir", "2c", "1/3", "2/3", 0.25], ["N", "6h", 0.101, 0.7154, 0.25]], "relaxed_in": "r²SCAN", "before_relaxation": {"source": "a guess, made by putting other elements into another crystal's structure, and relaxing or resizing it with learned potentials", "space_group": "P6_3/m", "cell": {"a": 7.328, "c": 4.968}, "sites": [["Ca", "6h", 0.3605, 0.1039, 0.25], ["Ir", "2c", "1/3", "2/3", 0.25], ["N", "6h", 0.1084, 0.725, 0.25]]}}, "notes_on_the_results": {"notes": ["Through its 5 N, Ca shares edges with 6 Ca and 1 Ir, and corners with 8 Ca (Ca–N–Ca 82 to 172°) and 3 Ir. Through its 3 N, Ir shares edges with 3 Ca, and corners with 9 Ca.", "The crystal lies 48 meV per atom above another structure of this formula, one from OQMD in space group Cmcm. That structure has a formation energy of −0.834 eV per atom and 15.5 Å³ per atom, and is listed with 14 atoms in its primitive cell. On its own mesh of k-points, that structure's gap is zero in r²SCAN.", "The relaxed crystal is itself among the listed phases, one built by analogy with a form of Ca₃RhN₃.", "No lower state came from starting with parallel or opposed spins."]}, "run_times": {"relaxation_and_ground_state": ["The learned potential PET-MAD, first guess at the structure, which DFT may not use (14 atoms): 21 s on 4 vCPUs (Intel Xeon).", "r²SCAN single point, 9 runs (14 atoms): from 9 s (175 k-points, light settings) to 34 s (175 k-points, spin-polarised, light settings) on 4 vCPUs (AMD EPYC), summing to 2.5 min.", "r²SCAN single point, 4 runs: from 7 s (14 atoms, 490 k-points) to 31 s (28 atoms, 144 k-points, spin-polarised, light settings) on 16 vCPUs (AMD EPYC), summing to 74 s.", "r²SCAN relaxation (14 atoms, 200 k-points, 6 steps): 9 s on 16 vCPUs (AMD EPYC).", "r²SCAN single point with band energies (14 atoms, 288 k-points, bands at 131 k-points): 14 s on 16 vCPUs (AMD EPYC).", "r²SCAN single point with density of states (14 atoms, 96 k-points, 768-point k-mesh for the density of states): 9 s on 16 vCPUs (AMD EPYC).", "r²SCAN+SOC single point with density of states (14 atoms, 96 k-points, 768-point k-mesh for the density of states): 25 s on 16 vCPUs (AMD EPYC).", "Together these used 46 vCPU-minutes."]}}